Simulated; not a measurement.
{"formula": "VCo2Zn", "space_group": "P4/mmm", "property": "optical response and colour of a metal", "method": {"name": "r²SCAN", "program": "dft", "known_error": "In our tests on 21 metals, its reflectance near 633 nm missed the measured one by 4 percentage points in the median, but by 19 to 28 in copper, TiN and AuAl₂, and in an earlier test by 38 in VN."}, "notes": ["The spectrum is that of independent particles, without local fields or spin–orbit coupling. The free electrons' damping isn't calculated, but taken as 0.1 eV. The transitions between bands are smeared by 0.1 eV, and their lifetimes, which would smooth peaks and dips, are left out.", "A reflectance is a flat surface's at normal incidence, and the colour is that of its mirror reflection in daylight. They and ε are means over polarisations. The film is free-standing and has that mean ε, and the sunlight is AM1.5G. The sphere is far smaller than the wavelength, and a value for a range is a mean over photon energy.", "These are the figures of the magnetic order that is given, and can change much with that order. The plasma energy and colour can be far off if the moments are false. Its magnetic order, with its orbitals, has less symmetry than the structure, and so adds to any difference between polarisations. Domains, or warmth, would average that part out.", "The lowest plasmon is taken as the first energy at which ε₁ rises through zero with an ε₂ under 2, or under 5 if that zero is sharp. The strongest peak of energy loss can lie far higher. Over 8 eV ε₁ often grazes zero, so the plasmon can be many eV wide, and another zero could have counted. Its energy hasn't been tested against measurement.", "The remaining notes are on the crystal's structure and ground state.", "r²SCAN puts the magnetic metals Cr, Fe and Co too low in energy beside many of their compounds, so one that has been made can seem unstable, most of all where that element is among its competing phases.", "r²SCAN can give a metal moments that are too large, or that the real one lacks, and can choose the wrong order."], "caution": "The crystal's structure or ground state is in some doubt; see the notes after the results.", "values": {"unscreened_plasma_energy_of_free_electrons_eV": 3.34, "polarisation_of_plasmon_and_onset": "along c", "lowest_plasmon_eV": 14.75, "interband_onset_eV": null, "reflectance_percent": {"450 nm": 58, "550 nm": 57, "633 nm": 56, "650 nm": 57}, "permittivity_at_633_nm": {"ε1": 11, "ε2": 30}, "interband_ε2": {"0.5 eV": 40, "0.75 eV": 32, "1 eV": 28, "1.25 eV": 25, "1.5 eV": 27, "2 eV": 30, "3 eV": 27, "5 eV": 7.9}, "colour_CIELAB": {"L*": 80, "a*": 1, "b*": -1, "C*": 2}, "sunlight_absorbed_by_an_opaque_piece_percent": 43, "daylight_through_a_10_nm_film_percent": 14, "width_of_hyperbolic_range_eV": null, "absorption_of_a_small_sphere_in_water_um2_per_um3": {"400 to 700 nm": 8.4, "700 to 1350 nm": 3.7}, "mean_interband_ε2_from_800_to_2500_nm": 30}, "structure": {"cell": {"a": 2.862, "c": 5.765}, "sites": [["V", "1a", 0, 0, 0], ["Co", "2h", 0.5, 0.5, 0.237], ["Zn", "1b", 0, 0, 0.5]], "relaxed_in": "r²SCAN", "starting_structure": "a calculated one from the Open Quantum Materials Database"}, "ground_state": {"method": "r²SCAN", "program": "dft", "energy_above_hull_meV_per_atom": 42, "magnetic_order": "antiferromagnetic"}, "notes_on_the_results": {"notes": ["The free electrons' plasma energy is 3.34 eV (3.2 across c and 3.6 along c). The plasmon is given for light polarised along c, where the crystal conducts best. That polarisation's ε₁ first rises through zero at 0.75 eV, but with an ε₂ of 36 that is too damped to count as a plasmon. The lowest zero that is sharp, or has little loss, is the plasmon at 14.75 eV.", "Up to 8 eV, the mean ε₂ of the transitions between bands has a local peak of 30 at 1.9 eV. For light polarised along c, the ε₂ of the transitions between bands is already over 1 at 0.3 eV, the lowest energy that is looked at, so no onset is given. A clear window, in which it stays under 1 just above the plasmon, is looked for only where the plasmon lies under 5 eV.", "At 633 nm, depending on the polarisation, it reflects 57% across c and 55% along c, a contrast of 2 points.", "The absorption of a small sphere of it in water has no strong, clear peak between 0.5 and 5 eV, but rises to 66 μm² per μm³ by 5 eV. The sphere's plasmon needs ε₁ near −3.5 and a small ε₂.", "From 0.46 eV to 0.77 eV, ε₁ is negative for one polarisation and positive for another, and that is the widest of several such stretches. But to count as hyperbolic it has to be larger in size than ε₂ in both, and no such range is 0.05 eV wide. Within that stretch it comes nearest at 0.61 eV, where ε is 3.1 + 46i across c and −6.3 + 42i along c.", "The order of its spins splits polarisations that the structure makes alike, so its contrast between polarisations and any hyperbolic range may owe something to that order, and aren't given as values.", "The remaining notes are on the crystal's structure and ground state.", "The crystal lies 42 meV per atom above another structure of this formula, one from the Materials Project in space group Fm-3m.", "In its magnetic order, a distortion strains the crystal by up to 2.0%, which is averaged out in the structure that is given."]}, "run_times": {"this_property": ["r²SCAN single point with independent-particle optics (8 atoms, 2,048 k-points, 122 bands, k·p interpolation between the k-points, spin-polarised): 2.7 min on 16 vCPUs (AMD EPYC)."]}}